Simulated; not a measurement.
{"formula": "VC10N2H8F3", "space_group": "I222", "property": "piezoelectric response", "method": {"name": "r²SCAN+rVV10, from the Berry phases and stresses of strained cells, the Born charges and the vibrations at Γ, at 0 K, with those charges from Berry phases, and with the electronic permittivity in HSE06, in its magnetic order and averaged over that order's domains", "program": "dft", "known_error": "In our tests of r²SCAN on three crystals like wurtzite, d₃₃ was 2 to 20% from the measured one, and a soft crystal's coefficients, or those whose electrons' and atoms' parts largely cancel, can be much further off; none of those tests was on a magnet."}, "notes": ["Perturbation theory here doesn't take r²SCAN with spin, so the electronic permittivity, on which k² and g rest in part, is HSE06's. In our tests HSE06's electronic permittivity was 5% below the measured one in MnO, and 7 to 25% below PBEsol+U's in four oxides. The H nuclei's zero-point motion is left out, and can change the response greatly where a hydrogen bond is short or a group of atoms turns easily.", "The coefficients are the independent ones of one structural domain, in Voigt's notation, with x along a and y in the plane of a and b. e is for a held strain, and d for a free crystal. Both change sign in the inverted crystal.", "The remaining notes are on the crystal's structure and ground state.", "Without a U, the gap in r²SCAN+rVV10 of a compound with moments on an open d shell can be several times too narrow.", "r²SCAN+rVV10 can choose the wrong magnetic order, or give one to a crystal that really has none."], "caution": "Some of these results are doubtful; see the notes after them.", "values": {"largest_longitudinal_e_C_per_m2": 0.04, "largest_longitudinal_d_pC_per_N": null, "largest_shear_d_pC_per_N": null, "size_of_hydrostatic_d_pC_per_N": 0.0, "largest_longitudinal_g_mV_m_per_N": null, "largest_thickness_coupling_k2_percent": 0.2, "largest_shear_thickness_coupling_k2_percent": null, "largest_clamped_film_e31f_C_per_m2": null, "largest_harvesting_figure_GPa": null, "e_C_per_m2": {"e14": 0.14, "e25": -0.02, "e36": -0.01}, "d_pC_per_N": null, "elastic_constants_GPa": {"C11": 81.7, "C12": 11.5, "C13": 5.6, "C22": 42.4, "C23": 9.5, "C33": 260, "C44": 7.8, "C55": 3.4, "C66": 9.8}}, "structure": {"cell": {"a": 3.846, "b": 10.69, "c": 11.283}, "sites": [["N", "4i", 0, 0, 0.1877], ["H", "8k", 0.1985, 0.1888, 0.4164], ["H", "8k", 0.1913, 0.1794, 0.1954], ["V", "2a", 0, 0, 0], ["C", "4i", 0, 0, 0.4348], ["C", "8k", 0.1066, 0.1008, 0.2487], ["C", "8k", 0.1069, 0.1054, 0.3712], ["F", "2b", 0.5, 0, 0], ["F", "4g", 0, 0.1743, 0]], "relaxed_in": "r²SCAN+rVV10", "starting_structure": "a measured one from the Crystallography Open Database"}, "ground_state": {"method": "r²SCAN+rVV10", "program": "dft", "energy_above_hull_meV_per_atom": 182, "magnetic_order": "antiferromagnetic"}, "notes_on_the_results": {"notes": ["Strain coefficients, for a free crystal, as calculated but too unsure to count: d₁₄ = 17.8, d₂₅ = −4.5 and d₃₆ = −1.1 pC/N.", "The longitudinal e is largest in size along (x, y, z) = (0.58, 0.58, 0.58), at +0.04 C/m². Of that, −0.01 comes from the electrons with the atoms held, and +0.05 from the atoms' shifts, to which the vibration at 154 cm⁻¹ (65% F, 15% V and 11% C, by kinetic energy) gives +0.05.", "A plate's most nearly longitudinal thickness vibration has a coupling k² of up to 0.2%, with the plate's normal along (x, y, z) = (0.56, 0.73, 0.39). Along it, the static permittivity with the cell held is 4.1, and the stiffness against stretching is 42 GPa. A shear thickness vibration's k² is too unsure to count as a result, since a small error in the forces would change it by more than a quarter.", "A clamped film's transverse coefficient e₃₁,f is too unsure to count as a result, since a small error in the forces would change it by more than a quarter.", "The strain coefficients d are too unsure to count one by one, since together they would change by more than a quarter with C₁₁, C₂₂, … C₆₆ each 1 GPa stiffer and the vibrations stiffer by their likely error. Most of that change comes from the vibrations, the lowest of which is at 77 cm⁻¹. So stiffened, the largest longitudinal d would be 1.0 pC/N, a plate's largest voltage coefficient g would be 26.8 mV m/N and the largest shear coefficient would be 10.4 pC/N. The crystal isn't polar, so an equal pressure on all sides gives no polarisation.", "Those oversensitive figures came out as follows: the shear k² 1.9%, e₃₁,f 0.25 C/m², e₃₁,f²/ε 1.6 GPa, the largest longitudinal d 2.3 pC/N, a plate's largest g 62.2 mV m/N and the largest shear coefficient 17.8 pC/N.", "For comparison, the crystal was relaxed again and calculated wholly in PBEsol, with a U of 2.4 eV on V, without dispersion forces. Its volume there is 3.2% larger. Its gap on the k-mesh is then 1.55 eV. That gives a largest longitudinal e of 0.01 C/m² and d of 1.7 pC/N. That relaxation, and any run in PBEsol with phonons or Berry phases, count in this record's times, but not in its values."]}, "run_times": {"this_property": ["r²SCAN+rVV10 finite-difference Γ-point phonons with their ground state (48 atoms, 48 k-points, spin-polarised): 31 min on 16 vCPUs (AMD EPYC).", "r²SCAN+rVV10 single point with Berry-phase polarisation, 82 runs (48 atoms, spin-polarised): from 24 s (80 k-points) to 2.1 min (5×5×5 k-mesh) on 16 vCPUs (AMD EPYC), summing to 1.9 h.", "HSE06 single point (48 atoms, 18 k-points, spin-polarised): 78 s on 16 vCPUs (AMD EPYC).", "HSE06 DFPT permittivity and Born charges with their ground state (48 atoms, 18 k-points, further k-points of its own for the field's response, spin-polarised): 5.9 min on 32 vCPUs (AMD EPYC).", "PBEsol+U single point, 2 runs (48 atoms, 24 k-points, spin-polarised): 9 to 10 s each on 16 vCPUs (AMD EPYC).", "PBEsol+U search for the lowest filling of the orbitals (48 atoms, 9 k-points, spin-polarised, light settings): 84 s on 4 vCPUs (AMD EPYC).", "PBEsol+U relaxation, 2 runs (48 atoms, spin-polarised): 33 s (24 k-points, 10 steps) and 33 s (100 k-points, 2 steps) on 16 vCPUs (AMD EPYC).", "PBEsol+U single point with band energies, 3 runs (48 atoms, 100 k-points, spin-polarised): from 44 s (bands at 17 k-points) to 75 s (bands at 69 k-points) on 16 vCPUs (AMD EPYC), summing to 2.8 min.", "PBEsol+U DFPT Γ-point phonons, permittivity and Born charges with their ground state (48 atoms, 36 k-points, further k-points of its own for the field's response, spin-polarised): 9.7 min on 16 vCPUs (AMD EPYC).", "PBEsol+U single point with Berry-phase polarisation, 9 runs (48 atoms, 80 k-points, spin-polarised): 28 to 49 s each on 16 vCPUs (AMD EPYC), summing to 5.6 min.", "Together these used 47 vCPU-hours."]}}